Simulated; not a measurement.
{"formula": "Tl3Ca2PaSe6", "space_group": "C2/m", "property": "electric field gradients and quadrupole couplings", "method": {"name": "r²SCAN+rVV10", "program": "dft", "known_error": "In our tests on 74 crystals, 83 quadrupole couplings of various elements lay typically 10% from the measured ones, and within 25% four times in five, though small ones can be far off."}, "notes": ["The gradients are for atoms at rest. Vzz is the tensor's principal value of largest size. A coupling is the size of eQVzz/h, for the isotope's tabulated quadrupole moment Q (Stone, IAEA, INDC(NDS)-0833, 2021). A site's number counts its element's sites in the structure's order. The gradients are calculated with harder PAW data than usual, which can change the gradients at elements other than Pa by about a tenth.", "Spin–orbit coupling is left out, which can move the gradients at and beside Tl and Pa. In our tests it moved some heavy elements' by next to nothing, and Bi's in Bi₂Se₃ by over half.", "The remaining notes are on the crystal's structure and ground state.", "Few compounds of Pa have been made, so a missing competing phase is likelier than usual.", "The gap in r²SCAN+rVV10 is typically 20 to 30% too narrow, by our tests.", "With spin–orbit coupling a gap in r²SCAN+rVV10 is usually too narrow, so it needn't be nearer the real one than the gap without."], "caution": "Some of these results are doubtful; see the notes after them.", "structure": {"cell": {"a": 7.277, "b": 12.566, "c": 8.006, "beta": 107.41}, "sites": [["Tl", "2a", 0, 0, 0], ["Tl", "4g", 0, 0.3296, 0], ["Ca", "4h", 0, 0.166, 0.5], ["Pa", "2d", 0, 0.5, 0.5], ["Se", "4i", 0.2569, 0, 0.7129], ["Se", "8j", 0.2262, 0.3428, 0.7062]], "relaxed_in": "r²SCAN+rVV10", "starting_structure": "a calculated one from the Alexandria database"}, "values": {"sites": {"Tl1": {"Vzz_1e21_V_per_m2": 7.65, "asymmetry": 0.84}, "Tl2": {"Vzz_1e21_V_per_m2": -5.52, "asymmetry": 0.28}, "Ca": {"Vzz_1e21_V_per_m2": 0.58, "asymmetry": 0.54, "isotope": "43Ca", "quadrupole_coupling_size_MHz": 0.572, "highest_NQR_line_MHz": 0.119}, "Pa": {"Vzz_1e21_V_per_m2": 2.94, "asymmetry": 0.55, "Vzz_axis": "towards a neighbouring Se"}, "Se1": {"Vzz_1e21_V_per_m2": 3.57, "asymmetry": 0.67}, "Se2": {"Vzz_1e21_V_per_m2": 3.17, "asymmetry": 0.95}}}, "ground_state": {"method": "r²SCAN+rVV10", "program": "dft", "energy_above_hull_meV_per_atom": 0, "magnetic_order": "none"}, "notes_on_the_results": {"notes": ["Where the asymmetry is near 1, Vzz's sign and axis say little."]}, "run_times": {"this_property": ["r²SCAN+rVV10 single point with electric field gradients (12 atoms, 5×5×5 k-mesh, 800 eV cutoff): 32 s on 16 vCPUs (AMD EPYC)."]}}